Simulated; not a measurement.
{"formula": "AsP3", "space_group": "Cm", "property": "lattice thermal conductivity", "of": {"temperature_K": 600}, "method": {"name": "the phonons' Boltzmann equation with three-phonon, four-phonon and isotope scattering, and wave-like tunnelling between branches, on forces from r²SCAN+rVV10", "program": "The DFT code, phono3py 4.13 and FourPhonon 1.3, with our own scripts for the force constants", "known_error": "In our test of r²SCAN+rVV10 near 300 K on 14 crystals of layers or chains, and none of molecules, it was typically a factor of 1.4 from the measured value, and mostly too high."}, "notes": ["As and P are ordered here on sites with like surroundings, over which a real sample may mix them at random. The conductivity is the ordered model's. Scattering by disorder is left out, so the disordered alloy's may be several times lower, above all where it mixes unlike masses.", "The conductivity is a mean over directions, for the perfect lattice as it is at 0 K, whether or not that survives to this temperature.", "The force constants were fitted to the forces in 250 randomly displaced supercells, without the long-range forces of Born charges, for which the crystal's gap in r²SCAN+rVV10 is too narrow.", "Across weak bonds the value is the least sure: in three layered crystals, other random supercells moved it by 11 to 24%, and the ratio of the best direction to the worst by up to 37%.", "The strongest bonds set the cubic forces' share, which says little of a loosely held atom.", "The carriers' medians are weighted by the heat that each mode carries, and that of the free path needn't be the product of the other two. These medians follow whichever modes still carry the heat, so more scattering can raise them.", "The carriers' speed along a direction is only its part that way, and the figures that name no direction are of the mean.", "Branches are counted from the lowest at each wavevector.", "The phonons' mesh has 3,822 wavevectors, and a listed mode's share of the heat is that of all its equivalent wavevectors together. The modes nearest Γ also stand for the longer waves that the mesh misses, so their shares, and those of the lowest frequencies, depend on the mesh. The four-phonon rates are sampled at random, so the lifetime and share of a mode that is scattered mostly that way can be far off.", "Tunnelling between branches is in the conductivity, and is left out of the shares of the heat and of the medians.", "The grains' walls are taken to scatter every phonon. The values by axis within one grain include tunnelling.", "An element's sites are numbered in the order in which the structure lists them.", "Wavevectors q are in the reciprocal axes of the conventional cell."], "caution": "The crystal's structure or ground state is in some doubt; see the notes after the results.", "values": {"conductivity_W_per_m_K": 11, "conductivity_by_axis_W_per_m_K": {"a": 4.0, "b": 19, "c": 12}, "principal_conductivities_W_per_m_K": [0.98, 12, 19], "isotopically_pure_conductivity_W_per_m_K": 11, "conductivity_in_100_nm_grains_W_per_m_K": 7.5, "conductivity_by_axis_within_one_100_nm_grain_W_per_m_K": {"a": 2.7, "b": 14, "c": 7.9}, "frequency_below_which_heat_is_carried_in_100_nm_grains_cm-1": {"50%": 96, "90%": 175}, "percent_of_heat_by_the_lowest_three_branches_in_100_nm_grains": 67, "lattice_thermal_diffusivity_mm2_per_s": 6.1, "isochoric_heat_capacity_MJ_per_m3_K": 1.76, "heat_carriers": {"median_free_path_nm": 31, "median_speed_km_per_s": 3.0, "median_lifetime_ps": 9.3, "percent_of_heat_capacity_that_carries_half_the_heat": 3.4}, "heat_carriers_along_the_best_direction": {"median_speed_km_per_s": 2.7, "median_lifetime_ps": 8.4, "percent_of_heat_capacity_that_carries_half_the_heat": 2.8}, "heat_carriers_along_the_worst_direction": {"median_speed_km_per_s": 1.2, "median_lifetime_ps": 15, "percent_of_heat_capacity_that_carries_half_the_heat": 0.37}, "frequency_below_which_heat_is_carried_cm-1": {"50%": 80, "90%": 157}, "percent_of_heat_by_frequency_cm-1": {"0 to 40": 16, "40 to 60": 15, "60 to 80": 19, "80 to 100": 13, "100 to 120": 11, "120 to 140": 12, "140 to 160": 6, "160 to 180": 3, "180 to 200": 3, "over 200": 3}, "percent_of_heat_by_branch": {"1": 12, "2": 26, "3": 36, "4": 9, "5": 11, "6": 4, "7 to 12": 3}, "modes_that_carry_the_most_heat": [{"branch": 3, "at": "q = (1/7, 1/21, 0)", "equivalent_wavevectors": 4, "frequency_cm-1": 35, "speed_km_per_s": 6.7, "lifetime_ps": 40, "percent_of_heat": 1.4}, {"branch": 3, "at": "q = (0, 1/21, 0)", "equivalent_wavevectors": 2, "frequency_cm-1": 34, "speed_km_per_s": 6.9, "lifetime_ps": 61, "percent_of_heat": 1.4}, {"branch": 3, "at": "q = (1/7, 1/21, −1/13)", "equivalent_wavevectors": 4, "frequency_cm-1": 46, "speed_km_per_s": 6.7, "lifetime_ps": 35, "percent_of_heat": 1.2}, {"branch": 3, "at": "q = (1/7, 0, −1/13)", "equivalent_wavevectors": 2, "frequency_cm-1": 32, "speed_km_per_s": 6.9, "lifetime_ps": 56, "percent_of_heat": 1.2}, {"branch": 3, "at": "q = (0, 1/21, 1/13)", "equivalent_wavevectors": 4, "frequency_cm-1": 46, "speed_km_per_s": 6.7, "lifetime_ps": 34, "percent_of_heat": 1.2}, {"branch": 3, "at": "q = (0, 0, 1/13)", "equivalent_wavevectors": 2, "frequency_cm-1": 32, "speed_km_per_s": 6.8, "lifetime_ps": 52, "percent_of_heat": 1.1}, {"branch": 2, "at": "q = (1/7, 1/21, −1/13)", "equivalent_wavevectors": 4, "frequency_cm-1": 30, "speed_km_per_s": 4.4, "lifetime_ps": 46, "percent_of_heat": 0.7}, {"branch": 2, "at": "q = (0, 1/21, 1/13)", "equivalent_wavevectors": 4, "frequency_cm-1": 30, "speed_km_per_s": 4.4, "lifetime_ps": 44, "percent_of_heat": 0.7}], "heat_capacity_weighted_anharmonic_linewidth_percent_of_frequency": 1.3, "cubic_forces_at_classical_thermal_displacements_percent_of_harmonic": 21, "four_phonon_percent_of_heat_carrying_phonons_scattering": 19, "tunnelling_percent_of_conductivity": 1}, "structure": {"cell": {"a": 10.968, "b": 3.35, "c": 5.804, "beta": 121.92}, "sites": [["As", "2a", 0, 0, 0], ["P", "2a", 0.1423, 0, 0.8021], ["P", "2a", 0.5143, 0, 0.5098], ["P", "2a", 0.6437, 0, 0.3128]], "relaxed_in": "r²SCAN+rVV10", "starting_structure": "a calculated one from the Alexandria database"}, "ground_state": {"method": "r²SCAN+rVV10", "program": "dft", "energy_above_hull_meV_per_atom": 61, "magnetic_order": "none"}, "notes_on_the_results": {"notes": ["The direction of the lowest principal value lies along the normal to b and c.", "The conductivity would be 36% higher without four-phonon scattering, and 12% lower in the relaxation-time approximation.", "Our own correction for the longest sound waves, which phono3py's mesh samples poorly, gives 5% of the conductivity.", "By the fitted force constants, the lowest optical mode at Γ is 116 cm⁻¹, with 72% of its kinetic energy on P (31% on P1 and 32% on P2) and 28% on As; and the lowest mode of the waves that double the cell, at the zone-boundary point q = (1, 0, 0), is 37 cm⁻¹, moving the atoms mostly along c, with 55% of its kinetic energy on P (19% on P1 and 18% on P2) and 45% on As. Under 40 cm⁻¹ the fit can be off by tens of cm⁻¹, and can hide a weak instability. A mode can be low because its atoms are heavy, so these shares needn't show which atom is held most loosely.", "A separate calculation of its harmonic spectrum, by frozen waves, found no imaginary mode at its own wavevectors.", "The remaining notes are on the crystal's structure and ground state.", "In r²SCAN+rVV10, a gap as narrow as this crystal's is often half the real one, or less."]}, "run_times": {"this_property": ["Drawing of randomly displaced supercells: 1 s on 4 vCPUs (AMD EPYC).", "r²SCAN+rVV10 single point, 254 runs: from 7 s (16 atoms, 48 k-points) to 31 s (32 atoms, 80 k-points) on 16 vCPUs (AMD EPYC), summing to 55 min.", "phono3py and FourPhonon, phonon Boltzmann transport with three-phonon scattering and randomly sampled four-phonon processes, after a fit of force constants to given forces (4 atoms, 3,822 three-phonon q-points): 9.7 min on 16 vCPUs (AMD EPYC).", "Together these used 17 vCPU-hours."]}}